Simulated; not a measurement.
{"material": "Hf(0001) on CaMoO₄(112) (scheelite structure)", "family": "metal films on ceramics with which they would react", "design": {"metal": "Hf(0001)", "substrate": "CaMoO4(112)"}, "interface": "Hf(0001) on CaMoO₄(112) (scheelite structure)", "metal_structure": "hcp", "model": "A clean film on a clean face, at 0 K. It is strained to a common cell with at least six of its atoms to a layer, and never to a smaller one or a multiple of that, even where the two lattices match, so it usually meets the face at many different sites. The work of adhesion is the work to part them, or twice the metal's surface energy if that is less. The contact angle follows from it by the Young–Dupré equation.", "method": "r²SCAN+rVV10 with PAW at 450 eV, in the DFT code. The learned potential PET-MAD searched for the face's reconstruction and the film's placing, and DFT relaxed the lowest that it found, with the ceramic's lower half held and the film's outer layers rigid. There is no dipole correction. Each material's crystal and surface energy, and an insulator's band edges, were calculated once beforehand, and aren't among this design's timed runs.", "check_against_measurements": {"summary": "This method failed its check. On 45 pairs that would react, changes in the work of adhesion were 1.3 J/m² from those of liquid drops, mostly read at second hand, where 0.45 was allowed and predicting none gives 0.94. Under half of the large changes had the right sign. The drops' works were divided by 0.78, for temperature. A real drop lies on the products of its reaction, while this film lies on the unreacted crystal. The angle was not scored, and the height and any barrier are unchecked.", "properties": {}}, "known_limit": "The work to part is the strained film's, while the metal's surface energy is the unstrained one. The contact angle, the cap on the work of adhesion and any interface energy therefore mix the two, and may be biased where the strain changes the film's area by over 5%, as it does in this cell. The size of that bias wasn't calculated.", "warnings": ["A barrier below about 1 eV may be no barrier at all, since r²SCAN's Fermi level stops near its own conduction edge, which lies up to 0.8 eV below HSE06's.", "There is no Hubbard U, and no spin unless the metal is a magnet, so electrons that pass to the oxide's cations are poorly described."], "caution": "Some of these results are doubtful; see the notes after them.", "work_of_adhesion_J_per_m2": 2.6, "work_to_part_J_per_m2": 2.6, "work_to_part_before_sides_relax_J_per_m2": 6.38, "work_to_part_by_PET_MAD_J_per_m2": 2.29, "given_back_as_sides_relax_J_per_m2": {"film": 0.26, "ceramic": 3.52}, "contact_angle_degrees": 78, "metal_surface_energy_J_per_m2": 2.17, "ceramic_surface_energy_mean_of_both_faces_J_per_m2": 0.8, "first_layer_above_highest_ceramic_atom_angstrom": 0.78, "first_layer_to_nearest_ceramic_atom": {"Hf–O": {"least_angstrom": 2.02, "mean_angstrom": 2.09, "film_atoms": 16, "film_atoms_near_the_least": 16, "near_means_within_angstrom": 0.35}, "Hf–Ca": {"least_angstrom": 3.15, "mean_angstrom": 3.59, "film_atoms": 16, "film_atoms_near_the_least": 8, "near_means_within_angstrom": 0.35}, "Hf–Mo": {"least_angstrom": 2.73, "mean_angstrom": 3.41, "film_atoms": 16, "film_atoms_near_the_least": 4, "near_means_within_angstrom": 0.35}}, "in_the_top_angstrom_of_a_cell_of_the_bare_face": "2 O", "area_angstrom2": 148.8, "film_principal_strains": [0.0585, -0.0001], "angle_as_laid_between_film_shortest_in_plane_bond_and_face_shortest_repeat_degrees": 0.0, "k_mesh": [4, 1, 1], "electron_barrier_with_HSE06_edges_eV": 0.49, "ceramic_HSE06_gap_on_its_mesh_eV": 4.86, "barrier_range_over_the_middle_atoms_eV": 1.21, "barrier_definition": "The bulk's HSE06 conduction edge, lined up on the electrostatic potential at the slab's middle atoms, less the slab's r²SCAN+rVV10 Fermi level. The range is the span of those atoms' line-ups. That span is between single sites of a thin, relaxed slab, and isn't the mean's error. In 173 test designs the innermost atoms alone moved the mean by at most about 0.25 eV.", "bulk_HSE06_and_r2SCAN_edges_seconds_on_16_CPUs": 61, "crystals": ["CaMoO₄ is indexed in I41/a, with a = 5.202 Å, c = 11.306 Å, as DFT relaxed it. It started from the Crystallography Open Database's entry 1570754, which PET-MAD relaxed first."], "structure_relaxed_by_PET_MAD": {"cell_angstrom": [[0.0, 6.744, 0.0], [-22.07, 0.0, 0.0], [0.0, 0.0, 29.206]], "elements": ["O", "O", "O", "O", "O", "O", "O", "O", "O", "O", "O", "O", "Ca", "Ca", "Ca", "Ca", "Ca", "Ca", "Mo", "Mo", "Mo", "Mo", "Mo", "Mo", "O", "O", "O", "O", "O", "O", "O", "O", "O", "O", "O", "O", "O", "O", "O", "O", "O", "O", "O", "O", "O", "O", "O", "O", "Ca", "Ca", "Ca", "Ca", "Ca", "Ca", "Mo", "Mo", "Mo", "Mo", "Mo", "Mo", "O", "O", "O", "O", "O", "O", "O", "O", "O", "O", "O", "O", "O", "O", "O", "O", "O", "O", "O", "O", "O", "O", "O", "O", "Ca", "Ca", "Ca", "Ca", "Ca", "Ca", "Mo", "Mo", "Mo", "Mo", "Mo", "Mo", "O", "O", "O", "O", "O", "O", "O", "O", "O", "O", "O", "O", "Hf", "Hf", "Hf", "Hf", "Hf", "Hf", "Hf", "Hf", "Hf", "Hf", "Hf", "Hf", "Hf", "Hf", "Hf", "Hf", "Hf", "Hf", "Hf", "Hf", "Hf", "Hf", "Hf", "Hf", "Hf", "Hf", "Hf", "Hf", "Hf", "Hf", "Hf", "Hf", "Hf", "Hf", "Hf", "Hf", "Hf", "Hf", "Hf", "Hf", "Hf", "Hf", "Hf", "Hf", "Hf", "Hf", "Hf", "Hf", "Hf", "Hf", "Hf", "Hf", "Hf", "Hf", "Hf", "Hf", "Hf", "Hf", "Hf", "Hf", "Hf", "Hf", "Hf", "Hf"], "positions_angstrom": [[-1.695, 5.919, 5.5], [-9.052, 5.919, 5.5], [-16.409, 5.919, 5.5], [-1.399, 2.214, 6.372], [-8.756, 2.214, 6.372], [-16.112, 2.214, 6.372], [-6.949, 4.402, 6.59], [-14.306, 4.402, 6.59], [-21.662, 4.402, 6.59], [-5.829, 1.802, 6.787], [-13.186, 1.802, 6.787], [-20.543, 1.802, 6.787], [-5.646, 6.228, 7.315], [-13.003, 6.228, 7.315], [-20.36, 6.228, 7.315], [-3.587, 2.626, 7.288], [-10.944, 2.626, 7.288], [-18.301, 2.626, 7.288], [-1.885, 6.106, 7.173], [-9.242, 6.106, 7.173], [-16.599, 6.106, 7.173], [-22.014, 2.782, 7.171], [-7.3, 2.782, 7.171], [-14.657, 2.782, 7.171], [-3.403, 0.334, 7.366], [-10.76, 0.334, 7.366], [-18.117, 0.334, 7.366], [-2.314, 4.508, 7.869], [-9.671, 4.508, 7.869], [-17.028, 4.508, 7.869], [-0.401, 0.045, 7.966], [-7.758, 0.045, 7.966], [-15.115, 0.045, 7.966], [-5.136, 4.104, 8.541], [-12.493, 4.104, 8.541], [-19.85, 4.104, 8.541], [-0.275, 2.772, 8.938], [-7.632, 2.772, 8.938], [-14.988, 2.772, 8.938], [-5.15, 0.11, 9.483], [-12.507, 0.11, 9.483], [-19.864, 0.11, 9.483], [-3.348, 2.328, 9.581], [-10.704, 2.328, 9.581], [-18.061, 2.328, 9.581], [-2.224, 6.48, 10.025], [-9.581, 6.48, 10.025], [-16.938, 6.48, 10.025], [-1.839, 4.098, 10.274], [-9.196, 4.098, 10.274], [-16.553, 4.098, 10.274], [0.0, 0.726, 10.274], [-7.357, 0.726, 10.274], [-14.714, 0.726, 10.274], [-5.518, 4.098, 10.274], [-12.874, 4.098, 10.274], [-20.231, 4.098, 10.274], [-3.678, 0.726, 10.274], [-11.035, 0.726, 10.274], [-18.392, 0.726, 10.274], [-6.962, 5.065, 10.563], [-14.331, 5.061, 10.514], [-21.722, 5.039, 10.863], [-5.836, 2.498, 10.976], [-13.172, 2.498, 11.043], [-20.487, 2.473, 10.933], [-4.091, 4.704, 11.173], [-11.451, 4.789, 11.091], [-18.764, 4.717, 11.078], [-1.401, 2.256, 12.008], [-8.67, 2.15, 11.741], [-16.166, 1.939, 11.725], [-3.985, 0.753, 12.016], [-11.105, 0.951, 12.116], [-18.643, 0.786, 12.058], [-1.579, 4.734, 13.093], [-8.935, 4.599, 12.632], [-16.228, 4.458, 12.738], [-6.77, 0.205, 12.615], [-14.024, -0.15, 12.859], [-21.576, 0.409, 12.548], [-6.21, 4.456, 13.782], [-12.626, 4.417, 14.009], [-20.385, 4.537, 13.354], [-5.734, 2.181, 13.216], [-12.903, 2.0, 13.29], [-20.26, 2.162, 13.186], [-3.924, 5.48, 13.286], [-10.925, 5.562, 13.117], [-18.21, 5.514, 13.196], [-1.924, 2.782, 13.675], [-9.383, 1.826, 13.33], [-16.517, 2.514, 13.351], [-21.908, 5.481, 13.037], [-7.646, 5.661, 13.478], [-14.482, 5.112, 13.781], [-3.776, 3.236, 13.97], [-10.962, 2.081, 14.817], [-18.114, 3.059, 14.538], [-2.886, 0.836, 14.832], [-9.318, 0.013, 14.152], [-16.434, 0.849, 14.586], [-0.101, 2.982, 14.887], [-7.906, 2.026, 14.729], [-14.796, 2.949, 14.164], [-8.489, 4.61, 15.198], [-16.062, 4.928, 15.212], [-0.099, 6.119, 15.012], [-25.918, 9.741, 16.047], [-25.939, 6.532, 16.322], [-23.16, 8.001, 15.789], [-20.529, 9.638, 16.327], [-23.144, 4.58, 16.171], [-20.403, 6.36, 16.197], [-17.858, 8.098, 15.988], [-14.91, 10.015, 16.223], [-17.81, 4.58, 16.27], [-15.037, 6.608, 15.997], [-12.102, 7.988, 16.358], [-9.422, 9.727, 16.014], [-12.432, 4.852, 16.028], [-9.448, 6.148, 16.191], [-28.814, 8.0, 16.247], [-28.598, 4.846, 15.953], [-26.842, 8.095, 18.675], [-26.809, 4.657, 18.61], [-24.03, 6.353, 18.613], [-21.344, 7.976, 18.612], [-24.029, 9.635, 18.561], [-21.277, 4.659, 18.608], [-18.524, 6.427, 18.614], [-15.802, 8.078, 18.574], [-18.537, 9.692, 18.664], [-15.807, 4.754, 18.765], [-13.091, 6.309, 18.655], [-10.19, 8.039, 18.634], [-13.026, 9.749, 18.646], [-10.345, 4.605, 18.606], [-29.549, 6.296, 18.62], [-29.599, 9.815, 18.628], [-25.982, 9.728, 21.192], [-25.982, 6.356, 21.192], [-23.223, 8.042, 21.192], [-20.464, 9.728, 21.192], [-23.223, 4.67, 21.192], [-20.464, 6.356, 21.192], [-17.706, 8.042, 21.192], [-14.947, 9.728, 21.192], [-17.706, 4.67, 21.192], [-14.947, 6.356, 21.192], [-12.188, 8.042, 21.192], [-9.429, 9.728, 21.192], [-12.188, 4.67, 21.192], [-9.429, 6.356, 21.192], [-28.741, 8.042, 21.192], [-28.741, 4.67, 21.192], [-26.902, 8.042, 23.706], [-26.902, 4.67, 23.706], [-24.143, 6.356, 23.706], [-21.384, 8.042, 23.706], [-24.143, 9.728, 23.706], [-21.384, 4.67, 23.706], [-18.625, 6.356, 23.706], [-15.866, 8.042, 23.706], [-18.625, 9.728, 23.706], [-15.866, 4.67, 23.706], [-13.108, 6.356, 23.706], [-10.349, 8.042, 23.706], [-13.108, 9.728, 23.706], [-10.349, 4.67, 23.706], [-29.66, 6.356, 23.706], [-29.66, 9.728, 23.706]]}, "structure_relaxed_by_DFT": {"cell_angstrom": [[0.0, 6.744, 0.0], [-22.07, 0.0, 0.0], [0.0, 0.0, 29.206]], "elements": ["O", "O", "O", "O", "O", "O", "O", "O", "O", "O", "O", "O", "Ca", "Ca", "Ca", "Ca", "Ca", "Ca", "Mo", "Mo", "Mo", "Mo", "Mo", "Mo", "O", "O", "O", "O", "O", "O", "O", "O", "O", "O", "O", "O", "O", "O", "O", "O", "O", "O", "O", "O", "O", "O", "O", "O", "Ca", "Ca", "Ca", "Ca", "Ca", "Ca", "Mo", "Mo", "Mo", "Mo", "Mo", "Mo", "O", "O", "O", "O", "O", "O", "O", "O", "O", "O", "O", "O", "O", "O", "O", "O", "O", "O", "O", "O", "O", "O", "O", "O", "Ca", "Ca", "Ca", "Ca", "Ca", "Ca", "Mo", "Mo", "Mo", "Mo", "Mo", "Mo", "O", "O", "O", "O", "O", "O", "O", "O", "O", "O", "O", "O", "Hf", "Hf", "Hf", "Hf", "Hf", "Hf", "Hf", "Hf", "Hf", "Hf", "Hf", "Hf", "Hf", "Hf", "Hf", "Hf", "Hf", "Hf", "Hf", "Hf", "Hf", "Hf", "Hf", "Hf", "Hf", "Hf", "Hf", "Hf", "Hf", "Hf", "Hf", "Hf", "Hf", "Hf", "Hf", "Hf", "Hf", "Hf", "Hf", "Hf", "Hf", "Hf", "Hf", "Hf", "Hf", "Hf", "Hf", "Hf", "Hf", "Hf", "Hf", "Hf", "Hf", "Hf", "Hf", "Hf", "Hf", "Hf", "Hf", "Hf", "Hf", "Hf", "Hf", "Hf"], "positions_angstrom": [[-1.695, 5.919, 5.5], [-9.052, 5.919, 5.5], [-16.409, 5.919, 5.5], [-1.399, 2.214, 6.372], [-8.756, 2.214, 6.372], [-16.112, 2.214, 6.372], [-6.949, 4.402, 6.59], [-14.306, 4.402, 6.59], [-21.662, 4.402, 6.59], [-5.829, 1.802, 6.787], [-13.186, 1.802, 6.787], [-20.543, 1.802, 6.787], [-5.646, 6.228, 7.315], [-13.003, 6.228, 7.315], [-20.36, 6.228, 7.315], [-3.587, 2.626, 7.288], [-10.944, 2.626, 7.288], [-18.301, 2.626, 7.288], [-1.885, 6.106, 7.173], [-9.242, 6.106, 7.173], [-16.599, 6.106, 7.173], [-22.014, 2.782, 7.171], [-7.3, 2.782, 7.171], [-14.657, 2.782, 7.171], [-3.403, 0.334, 7.366], [-10.76, 0.334, 7.366], [-18.117, 0.334, 7.366], [-2.314, 4.508, 7.869], [-9.671, 4.508, 7.869], [-17.028, 4.508, 7.869], [-0.401, 0.045, 7.966], [-7.758, 0.045, 7.966], [-15.115, 0.045, 7.966], [-5.136, 4.104, 8.541], [-12.493, 4.104, 8.541], [-19.85, 4.104, 8.541], [-0.275, 2.772, 8.938], [-7.632, 2.772, 8.938], [-14.988, 2.772, 8.938], [-5.15, 0.11, 9.483], [-12.507, 0.11, 9.483], [-19.864, 0.11, 9.483], [-3.348, 2.328, 9.581], [-10.704, 2.328, 9.581], [-18.061, 2.328, 9.581], [-2.224, 6.48, 10.025], [-9.581, 6.48, 10.025], [-16.938, 6.48, 10.025], [-1.839, 4.098, 10.274], [-9.196, 4.098, 10.274], [-16.553, 4.098, 10.274], [0.0, 0.726, 10.274], [-7.357, 0.726, 10.274], [-14.714, 0.726, 10.274], [-5.518, 4.098, 10.274], [-12.874, 4.098, 10.274], [-20.231, 4.098, 10.274], [-3.678, 0.726, 10.274], [-11.035, 0.726, 10.274], [-18.392, 0.726, 10.274], [-6.968, 5.056, 10.582], [-14.336, 5.055, 10.492], [-21.726, 5.051, 10.871], [-5.82, 2.485, 10.934], [-13.185, 2.497, 11.026], [-20.526, 2.473, 10.941], [-4.087, 4.711, 11.154], [-11.455, 4.791, 11.087], [-18.739, 4.671, 11.094], [-1.496, 2.21, 11.878], [-8.679, 2.136, 11.642], [-16.192, 1.982, 11.629], [-4.027, 0.746, 12.003], [-11.1, 0.97, 12.099], [-18.641, 0.762, 12.06], [-1.621, 4.743, 12.994], [-8.983, 4.539, 12.61], [-16.182, 4.533, 12.726], [-6.907, 0.234, 12.58], [-13.941, -0.109, 12.787], [-21.611, 0.446, 12.564], [-6.171, 4.449, 13.681], [-12.626, 4.436, 13.986], [-20.408, 4.486, 13.378], [-5.812, 2.159, 13.179], [-12.864, 2.017, 13.248], [-20.224, 2.136, 13.159], [-3.921, 5.498, 13.283], [-10.947, 5.594, 13.097], [-18.229, 5.459, 13.163], [-1.963, 2.834, 13.532], [-9.35, 1.873, 13.29], [-16.462, 2.55, 13.271], [-21.903, 5.476, 13.003], [-7.641, 5.574, 13.423], [-14.481, 5.158, 13.697], [-3.82, 3.169, 13.887], [-10.921, 2.07, 14.749], [-18.017, 3.078, 14.465], [-2.912, 0.642, 14.775], [-9.29, 0.08, 14.033], [-16.35, 0.919, 14.565], [-0.17, 2.98, 14.835], [-7.888, 2.104, 14.67], [-14.773, 2.958, 14.092], [-8.521, 4.671, 15.09], [-16.027, 4.878, 15.283], [-0.187, 6.092, 14.955], [-25.974, 9.683, 15.95], [-25.965, 6.461, 16.284], [-23.205, 7.991, 15.681], [-20.558, 9.658, 16.221], [-23.171, 4.571, 16.121], [-20.45, 6.388, 16.104], [-17.868, 8.123, 15.889], [-14.889, 9.95, 16.158], [-17.878, 4.614, 16.204], [-15.023, 6.622, 15.932], [-12.083, 8.008, 16.286], [-9.435, 9.799, 15.94], [-12.373, 4.848, 15.982], [-9.436, 6.238, 16.097], [-28.8, 8.05, 16.2], [-28.616, 4.79, 15.924], [-26.822, 8.131, 18.587], [-26.801, 4.588, 18.521], [-24.006, 6.388, 18.519], [-21.369, 8.006, 18.514], [-24.064, 9.629, 18.506], [-21.23, 4.69, 18.498], [-18.531, 6.469, 18.517], [-15.802, 8.077, 18.494], [-18.516, 9.651, 18.535], [-15.811, 4.762, 18.66], [-13.083, 6.323, 18.569], [-10.164, 8.093, 18.549], [-13.005, 9.772, 18.545], [-10.32, 4.637, 18.527], [-29.512, 6.283, 18.543], [-29.601, 9.876, 18.543], [-26.002, 9.746, 21.055], [-26.002, 6.373, 21.055], [-23.243, 8.06, 21.055], [-20.484, 9.746, 21.055], [-23.243, 4.687, 21.055], [-20.484, 6.373, 21.055], [-17.725, 8.06, 21.055], [-14.966, 9.746, 21.055], [-17.725, 4.687, 21.055], [-14.966, 6.373, 21.055], [-12.208, 8.06, 21.055], [-9.449, 9.746, 21.055], [-12.208, 4.687, 21.055], [-9.449, 6.373, 21.055], [-28.76, 8.06, 21.055], [-28.76, 4.687, 21.055], [-26.921, 8.06, 23.569], [-26.921, 4.687, 23.569], [-24.162, 6.373, 23.569], [-21.404, 8.06, 23.569], [-24.162, 9.746, 23.569], [-21.404, 4.687, 23.569], [-18.645, 6.373, 23.569], [-15.886, 8.06, 23.569], [-18.645, 9.746, 23.569], [-15.886, 4.687, 23.569], [-13.127, 6.373, 23.569], [-10.368, 8.06, 23.569], [-13.127, 9.746, 23.569], [-10.368, 4.687, 23.569], [-29.68, 6.373, 23.569], [-29.68, 9.746, 23.569]]}, "notes_on_the_results": {"warnings": ["This interface has reacted: the film has pulled 2 O out of place, breaking each one's shortest bond to the ceramic. So these works are not those of an intact interface.", "The ceramic's top, from which the height is taken, is at its highest O, and 0.23 Å above the bare face's. Of the atoms in its outer 1 Å, 7 of 10 O have risen by 0.23 to 0.99 Å. The rest have kept their heights within 0.1 Å.", "The ceramic itself would cleave for less than the work of adhesion, at 1.61 J/m².", "By PET-MAD's energies of known phases, these two would react, by 1.00 eV an atom. This is their contact before any new phase has grown."]}, "run_times": ["search of a film's placings with PET-MAD (172 atoms): 354 s on 16 vCPUs (AMD EPYC).", "r²SCAN+rVV10 relaxation of a slab, 6 runs (64 to 172 atoms): 117 to 1,859 s each on 16 vCPUs (Intel Xeon).", "r²SCAN+rVV10 levels of a slab (172 atoms): 226 s on 16 vCPUs (Intel Xeon)."]}